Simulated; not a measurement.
{"step": "SiCl2I2* → SiCl2I* + I*", "face": "hexagonal MoSi₂(10-11)", "about": "Part of a network of reactions for the thermal atomic layer deposition of MoSi2 on itself. The slab was cut from the crystal at rev-vdW-DF2's lattice (a = 4.612, c = 6.600 Å), and is 6.8 Å thick, with its lowest 45% of atoms held and Si outermost. In rev-vdW-DF2 it had the lowest surface energy, by only 0.7%, of 24 endings of 6 low-index faces that aren't polar, each in its smallest cell, at chemical potentials midway between those of the film's equilibria with its two neighbouring solids. In rev-vdW-DF2's tests of this slab with Cl, CO and an adatom, a finer k-mesh than the energies' moved an energy of adsorption by up to 0.02 eV (1.5%), a wider cell (where the site was the same) by 0.02 eV (1.3%), and more held layers by 0.03 eV (2.0%), where the percentages are of those energies' mean size. The solid MoSi2 of a cycle's reactions is the usual form, against which this one's static energy is +0.028 eV an atom in rev-vdW-DF2. The film is taken to be this form of the crystal, though it may grow in another, or be amorphous.", "method": "Plane-wave PAW DFT in our DFT code. rev-vdW-DF2 made the structures and vibrations, from starts that learned potentials proposed, and r²SCAN+rVV10, optB88-vdW and RPBE are single points on those structures. optB88-vdW is close kin to rev-vdW-DF2, so their agreement shows little, and RPBE has no dispersion, so it binds large fragments too weakly. A star marks what is adsorbed. Each fragment is alone in its cell on a clean face, where a film that grows is crowded and rough. Energies are electronic, with no zero-point energy unless they say so. The slab is Mo18Si42, with its lowest 27 atoms held, in a cell of 1.07 nm² by 25 Å, with a dipole correction. Its k-mesh is 2×2 shifted for structures and 3×3 for energies, which are extrapolated from a Gaussian smearing of 0.2 eV. Each energy had a search for lower electronic states. rev-vdW-DF2's also tested for a magnet, and the other methods have spin only where it found one. Wavenumbers are with the slab held still, so by the reduced mass the stretch of a bond to one of its atoms is too low, by up to about half where that atom is much the lighter. Reactants and products are each at their lowest found, and apart, from runs that aren't among those timed here. For a metal complex that any cycle doses, a whole silane, H2, O2, O3 and N2O, that is only among the forms in which it lands from the gas. Free molecules and solids were relaxed in rev-vdW-DF2 too, in cells and meshes of their own, and each method has one cutoff for them and the slab. Atoms count as bonded within 1.22 times the sum of their covalent radii plus 0.1 Å, and hollows of different stacking aren't told apart.", "search": "The learned potential PET-MAD began 18 scans and 40 guesses with the bonds half made, and refined the lowest, which it also tried at 24 other places. Another learned potential climbed from 32 copies of the lowest tops. DFT tried 3 of the lowest paths, and a lower one may exist. Moves between sites and conformers are taken to be faster than the step. One calculator jumped between all these structures, which is the likely cause of any warning on its trajectory's energy.", "known_errors": ["Against 15 barriers of small molecules on Ru, Rh, Ir and NiAl, derived from measurements (three are those of functionals that match molecular beams, one of them RPBE), the mean absolute error was 0.41 eV (46% of the mean size) in rev-vdW-DF2, 0.50 (55%) in r²SCAN+rVV10, 0.35 (39%) in optB88-vdW and 0.16 (18%) in RPBE. On average rev-vdW-DF2 put the 7 from the gas 0.56 eV (77%) too low, the 5 splittings on the surface 0.29 eV (31%) too low and the 3 recombinations 0.28 eV (22%) too high. In rev-vdW-DF2, 29 differences between them of over 0.2 eV (0.87 on average) were 58% off, and 86% had the right sign. So rev-vdW-DF2 missed our pass mark (0.2 eV and 25%, with differences under 50% off and 85% right in sign). RPBE met it. Trends between faces are barely tested. No measured case had a halogen, a precursor or a large ligand, or was on Mo or a silicide.", "A random 162 steps were searched again on PET-MAD alone, about three times as hard and from another seed. In rev-vdW-DF2 its top was over 0.1 eV lower (about 14% of a typical barrier) in 24, and that much higher in 11. Only 10 of the lower ones were converged saddles that lead to the products, and those were at most 0.5 eV lower.", "As a test of the program alone, VASP made r²SCAN+rVV10 single points on the same structures for 1099 steps of smaller fragments without spin. Its barriers differed from our DFT code's by a mean 0.004 eV (0.6% of their mean size), and by at most 0.03."], "outcome": "The top is a saddle that was converged on DFT's forces, with a negative curvature along its mode. DFT relaxations from its two sides gave the structures before and after it. Those could stop at 0.05 eV/Å, so either may be a shelf and no true minimum.", "reaction_energy_eV": {"rev-vdW-DF2": -1.38, "r²SCAN+rVV10": -1.56, "optB88-vdW": -1.28, "RPBE": -0.71, "range": "0.85 eV, 69% of their mean size (0.28 eV without RPBE)", "signs": "agree"}, "in_rev-vdW-DF2": {"apart": {"SiCl2I2*": "no bond to the slab", "SiCl2I*": "Si to 1 Si; I to 1 Mo and 1 Si", "I*": "I to 1 Mo and 1 Si"}, "along_the_path": {"before": {"eV_against_the_top_on_the_structures_mesh": -0.07, "parting_Si2–I5_Å": 2.59, "bonded": "I to 1 Mo and 1 Si"}, "top": {"eV_against_the_top_on_the_structures_mesh": 0.0, "parting_Si2–I5_Å": 2.79, "bonded": "I to 1 Mo and 1 Si"}, "after": {"eV_against_the_top_on_the_structures_mesh": -1.44, "parting_Si2–I5_Å": 3.67, "bonded": "Si to 1 Si; I to 1 Mo and 1 Si"}}, "at_the_top": {"bonds_to_the_slab_Å": {"I5–Mo(s)": [2.83], "I5–Si(s)": [2.86]}, "own_bonds_Å": {"Cl1–Si2": 2.08, "Si2–Cl3": 2.07, "Si2–I4": 2.48, "Si2–I5": 2.79}, "bader_charge_e": -0.2, "bader_charges_e": {"Cl1": -0.71, "Si2": 1.82, "Cl3": -0.72, "I4": -0.36, "I5": -0.22}, "work_function_eV": {"clean": 5.07, "with_it": 4.96}, "d_band_centre_of_the_bonded_atoms_when_clean_eV": -0.1, "largest_move_of_a_slab_atom_Å": 1.05, "wavenumbers_cm-1": "44i 17 27 39 48 69 74 84 103 122 134 202 330 472 519", "structure_Å": "Cl1 0.00 0.00 4.68; Si2 0.11 -0.97 2.84; Cl3 2.00 -1.80 2.79; I4 -1.65 -2.71 2.95; I5 -0.16 1.45 1.49; Mo(s) 0.55 2.05 -1.18; Si(s) -2.55 0.44 0.27"}}, "notes": ["SiCl2I2* is taken as it lands from the gas, with no full bond from its Si to the slab. A form with one may be much lower, and may be the one in which it lands on another face.", "In RPBE the reactant lies above the free molecule at this structure, so that method's rates here mean little."], "notes_on_the_results": {"doubts": ["I* moves an atom of the slab by 0.85 Å, so it doesn't simply lie on the face as that was cut.", "The top moves an atom of the slab by 1.05 Å, so it doesn't simply lie on the face as that was cut."]}, "run_times": ["a search for a fragment's poses with the learned potential PET-MAD (65 atoms): 532 s on 16 vCPUs (Intel Xeon).", "a search for a step's saddles with the learned potential PET-MAD (65 atoms): 1,256 s on 16 vCPUs (Intel Xeon).", "rev-vdW-DF2 search for a saddle and its ends in our DFT code, with the learned potential PET-MAD choosing the steps, 2 runs (65 atoms): 252 to 2,658 s each on 16 vCPUs (Intel Xeon).", "rev-vdW-DF2 relaxation of a slab in our DFT code (60 atoms): 35 s on 16 vCPUs (Intel Xeon).", "rev-vdW-DF2 single point on a slab in our DFT code, with a search for lower electronic states, 3 runs (60 to 65 atoms): 21 to 914 s each on 16 vCPUs (AMD EPYC, Intel Xeon).", "r²SCAN+rVV10 single point on a slab in our DFT code, with a search for lower electronic states, 2 runs (60 to 65 atoms): 77 to 94 s each on 16 vCPUs (AMD EPYC, Intel Xeon).", "optB88-vdW single point on a slab in our DFT code, with a search for lower electronic states, 2 runs (60 to 65 atoms): 34 to 38 s each on 16 vCPUs (AMD EPYC, Intel Xeon).", "RPBE single point on a slab in our DFT code, with a search for lower electronic states, 2 runs (60 to 65 atoms): 33 to 43 s each on 16 vCPUs (Intel Xeon).", "searches for saddles and their ends with a learned potential, and not DFT (65 atoms): 29 s on one shared H100.", "rev-vdW-DF2 force constants of an adsorbate by finite differences in our DFT code (65 atoms): 231 s on 16 vCPUs (AMD EPYC)."]}